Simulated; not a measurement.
{"series": "added X (3.6 per nm², or 1/4 for each (1×1) cell of the unreconstructed face), on Mo(110), with half a layer of O in threefold hollows (2×1)", "what_changes": "the halogen X", "about": "These values are gathered from the members' own records, and the series may have further members that aren't given here. A pair of members is compared in the methods that have both. The methods disagree on it if two put it in opposite orders, each by more than any stated margin, and it's otherwise too close to tell if one is within that margin. Signs are counted likewise. A percentage is null where the mean size is within the margin. Agreement between methods doesn't show that they're right.", "quantities": [{"quantity": "the mean energy of 1/2 X₂(g) → X(surface), in eV", "methods_and_checks": ["r²SCAN+rVV10, on the lowest structures that a search on learned potentials and DFT's relaxations found. A mean or a change counts from the starting surface. RPBE and rev-vdW-DF2 are single points on the r²SCAN+rVV10 structures and lattice, and of those only rev-vdW-DF2 has dispersion. The cell keeps the untreated lattice, so a modified layer can be strained. Energies have no zero-point, thermal or spin–orbit terms, and none is a barrier. Against measurements, r²SCAN+rVV10 overbound atoms on metals by a mean 12% of their bonds (28% for halogens), where RPBE erred by 5%, and its shifts of levels were off by 38%. Both missed our marks."], "members": [{"member": "F", "note": "The added atoms lie on the surface, and break none of its back bonds.", "r²SCAN+rVV10": -4.1, "RPBE": -3.35, "rev-vdW-DF2": -3.79}, {"member": "Cl", "note": "Back bonds broken in the cell: 4. Added atoms that lie beneath a neighbour: 0. The starting surface's adsorbed O counts among its own atoms, so an O's hop to another site also breaks back bonds. New bonds among the surface's own atoms: 5 Mo–O.", "r²SCAN+rVV10": -2.68, "RPBE": -1.9, "rev-vdW-DF2": -2.43}], "agreement": {"margin": 0.03, "all methods": {"on_each_member's_sign": {"agree": 2, "disagree": 0}, "on_each_pair's_order": {"agree": 1, "disagree": 0}}, "RPBE against r²SCAN+rVV10": {"on_each_member's_sign": {"agree": 2, "disagree": 0}, "on_each_pair's_order": {"agree": 1, "disagree": 0}, "mean_difference": 0.765, "mean_absolute_difference_as_percent_of_the_mean_size": 22.6, "mean_absolute_difference_in_changes_between_members_as_percent_of_their_mean_size": 2.1}, "rev-vdW-DF2 against r²SCAN+rVV10": {"on_each_member's_sign": {"agree": 2, "disagree": 0}, "on_each_pair's_order": {"agree": 1, "disagree": 0}, "mean_difference": 0.28, "mean_absolute_difference_as_percent_of_the_mean_size": 8.3, "mean_absolute_difference_in_changes_between_members_as_percent_of_their_mean_size": 4.2}}}, {"quantity": "the change of the work function, in eV", "methods_and_checks": [{"for": ["F"], "about": "r²SCAN+rVV10, on the lowest structures that a search on learned potentials and DFT's relaxations found. A mean or a change counts from the starting surface. RPBE and rev-vdW-DF2 are single points on the r²SCAN+rVV10 structures and lattice, and of those only rev-vdW-DF2 has dispersion. The cell keeps the untreated lattice, so a modified layer can be strained. Energies have no zero-point, thermal or spin–orbit terms, and none is a barrier. Against measurements, r²SCAN+rVV10 overbound atoms on metals by a mean 12% of their bonds (28% for halogens), where RPBE erred by 5%, and its shifts of levels were off by 38%. Both missed our marks."}, {"for": ["Cl"], "about": "r²SCAN+rVV10, on the lowest structures that a search on learned potentials and DFT's relaxations found. A mean or a change counts from the starting surface. RPBE and rev-vdW-DF2 are single points on the r²SCAN+rVV10 structures and lattice, and of those only rev-vdW-DF2 has dispersion. The cell keeps the untreated lattice, so a modified layer can be strained. Energies have no zero-point, thermal or spin–orbit terms, and none is a barrier. Against measurements, r²SCAN+rVV10 overbound atoms on metals by a mean 12% of their bonds (28% for halogens), where RPBE erred by 5%, and its shifts of levels were off by 38%. Both missed our marks. A rebuilt layer's shift of levels depends on the structure that its search ended in, which all the methods share. In 76 such layers a second search moved it by a mean 22% (0.24 eV) in r²SCAN+rVV10, and by up to 2 eV, with a change of sign. It moved 78 plain overlayers' shifts by a mean 4%, and seven of those by 0.05 to 0.5 eV."}], "members": [{"member": "F", "r²SCAN+rVV10": 0.56, "RPBE": 0.52, "rev-vdW-DF2": 0.51}, {"member": "Cl", "r²SCAN+rVV10": 0.13, "RPBE": 0.13, "rev-vdW-DF2": 0.05}], "agreement": {"margin": 0.03, "all methods": {"on_each_member's_sign": {"agree": 2, "disagree": 0}, "on_each_pair's_order": {"agree": 1, "disagree": 0}}, "RPBE against r²SCAN+rVV10": {"on_each_member's_sign": {"agree": 2, "disagree": 0}, "on_each_pair's_order": {"agree": 1, "disagree": 0}, "mean_difference": -0.02, "mean_absolute_difference_as_percent_of_the_mean_size": 5.8, "mean_absolute_difference_in_changes_between_members_as_percent_of_their_mean_size": 9.3}, "rev-vdW-DF2 against r²SCAN+rVV10": {"on_each_member's_sign": {"agree": 2, "disagree": 0}, "on_each_pair's_order": {"agree": 1, "disagree": 0}, "mean_difference": -0.065, "mean_absolute_difference_as_percent_of_the_mean_size": 18.8, "mean_absolute_difference_in_changes_between_members_as_percent_of_their_mean_size": 7.0}}}, {"quantity": "the energy to take off Mo(g), in eV", "methods_and_checks": ["r²SCAN+rVV10. Each value is one local removal from the lowest structure that a search found, with ligands from within 5 Å. What stays behind was only relaxed, so a value is an upper bound, and can jump by several eV between members with the atom that was within reach and how well its hole heals. All the methods share those structures, so their agreement doesn't make such a jump a trend in etching. None has been checked against a measurement. RPBE and rev-vdW-DF2 are single points on the r²SCAN+rVV10 structures and lattice, and of those only rev-vdW-DF2 has dispersion. The cell keeps the untreated lattice, so a modified layer can be strained. Energies have no zero-point, thermal or spin–orbit terms, and none is a barrier."], "members": [{"member": "F", "note": "Bonds cut: 6 Mo–Mo, 1 Mo–O and 1 Mo–F.", "r²SCAN+rVV10": 7.72, "RPBE": 6.9, "rev-vdW-DF2": 8.34}, {"member": "Cl", "note": "Bonds cut: 6 Mo–Mo, 2 Mo–O and 1 Mo–Cl.", "r²SCAN+rVV10": 6.75, "RPBE": 6.14, "rev-vdW-DF2": 7.41}], "agreement": {"margin": 0.03, "all methods": {"on_each_member's_sign": {"agree": 2, "disagree": 0}, "on_each_pair's_order": {"agree": 1, "disagree": 0}}, "RPBE against r²SCAN+rVV10": {"on_each_member's_sign": {"agree": 2, "disagree": 0}, "on_each_pair's_order": {"agree": 1, "disagree": 0}, "mean_difference": -0.715, "mean_absolute_difference_as_percent_of_the_mean_size": 9.9, "mean_absolute_difference_in_changes_between_members_as_percent_of_their_mean_size": 21.6}, "rev-vdW-DF2 against r²SCAN+rVV10": {"on_each_member's_sign": {"agree": 2, "disagree": 0}, "on_each_pair's_order": {"agree": 1, "disagree": 0}, "mean_difference": 0.64, "mean_absolute_difference_as_percent_of_the_mean_size": 8.8, "mean_absolute_difference_in_changes_between_members_as_percent_of_their_mean_size": 4.1}}}, {"quantity": "the energy to take off MoO₂X₂(g), in eV", "methods_and_checks": ["r²SCAN+rVV10. Each value is one local removal from the lowest structure that a search found, with ligands from within 5 Å. What stays behind was only relaxed, so a value is an upper bound, and can jump by several eV between members with the atom that was within reach and how well its hole heals. All the methods share those structures, so their agreement doesn't make such a jump a trend in etching. None has been checked against a measurement. RPBE and rev-vdW-DF2 are single points on the r²SCAN+rVV10 structures and lattice, and of those only rev-vdW-DF2 has dispersion. The cell keeps the untreated lattice, so a modified layer can be strained. Energies have no zero-point, thermal or spin–orbit terms, and none is a barrier."], "members": [{"member": "F", "note": "Bonds cut: 6 Mo–Mo, 5 Mo–O and 5 Mo–F. It had 2 of its 4 ligands, and took 2 from other atoms.", "r²SCAN+rVV10": 7.73, "RPBE": 4.52, "rev-vdW-DF2": 6.73}, {"member": "Cl", "note": "Bonds cut: 4 Mo–O, 6 Mo–Cl and 6 Mo–Mo. It had 2 of its 4 ligands, and took 2 from other atoms.", "r²SCAN+rVV10": 7.88, "RPBE": 4.51, "rev-vdW-DF2": 7.05}], "agreement": {"margin": 0.03, "all methods": {"on_each_member's_sign": {"agree": 2, "disagree": 0}, "on_each_pair's_order": {"agree": 0, "disagree": 0, "too_close_to_tell": 1}}, "RPBE against r²SCAN+rVV10": {"on_each_member's_sign": {"agree": 2, "disagree": 0}, "on_each_pair's_order": {"agree": 0, "disagree": 0, "too_close_to_tell": 1}, "mean_difference": -3.29, "mean_absolute_difference_as_percent_of_the_mean_size": 42.2, "mean_absolute_difference_in_changes_between_members_as_percent_of_their_mean_size": 106.7}, "rev-vdW-DF2 against r²SCAN+rVV10": {"on_each_member's_sign": {"agree": 2, "disagree": 0}, "on_each_pair's_order": {"agree": 1, "disagree": 0}, "mean_difference": -0.915, "mean_absolute_difference_as_percent_of_the_mean_size": 11.7, "mean_absolute_difference_in_changes_between_members_as_percent_of_their_mean_size": 113.3}}}]}